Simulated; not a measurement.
{"material": "Co(0001) on Li₂O(110) (antifluorite structure)", "family": "metal films on oxides and halides", "design": {"metal": "Co(0001)", "substrate": "Li2O(110)"}, "interface": "Co(0001) on Li₂O(110) (antifluorite structure)", "metal_structure": "hcp", "model": "A clean film on a clean face, at 0 K. It is strained to a common cell with at least six of its atoms to a layer, and never to a smaller one or a multiple of that, even where the two lattices match, so it usually meets the face at many different sites. The work of adhesion is the work to part them, or twice the metal's surface energy if that is less. The contact angle follows from it by the Young–Dupré equation.", "method": "r²SCAN+rVV10 with PAW at 450 eV, in the DFT code. The learned potential PET-MAD searched for the face's reconstruction and the film's placing, and DFT relaxed the lowest that it found, with the ceramic's lower half held and the film's outer layers rigid. There is no dipole correction. Each material's crystal and surface energy, and an insulator's band edges, were calculated once beforehand, and aren't among this design's timed runs.", "check_against_measurements": {"summary": "The work of adhesion was compared with published wetting, mostly read at second hand (Harding 1970, Ogino 1973, Li 1992, Gladkikh 2015, and others). Nearly all is of liquid drops, whose works were divided by 0.78, the median ratio of the liquids' measured tensions to the calculated surface energies. On 46 pairs, changes were 0.73 J/m² off, against 0.84 for predicting none, but changes of substrate alone were no better than predicting none, and Fe, Co and Ni on silica came out about 1 J/m² too low. So the least change is supported only for a change of metal. A single contact angle, fitted to all pairs, does better, at 0.60. Pairs that reacted in the laboratory were left out, though some are allowed here, such as Ti on MgO. The angle was not scored, and the height and the barrier are unchecked. Three pairs that were found later, on Y₂O₃ and BaTiO₃, were missed by 0.4 to 0.6 J/m², and leave those figures nearly as they are. Only 16 of the listed crystals were compared, so the rest are unchecked, as are films of Sb, Bi and compounds.", "properties": {"work of adhesion": {"bar": "missed, with an error in a change of 0.73 J/m² where at most 0.45 was allowed, and 73% of signs right where 80% were needed", "least_change_taken_as_resolved": "0.8 J/m²"}}, "failed": {"a work of adhesion's change between two substrates": "an error in a change of 0.68 J/m², against a bar of 0.45 and 0.60 for predicting no change"}}, "warnings": ["The pair was screened for reactions by a potential with no spin, which can miss this metal's."], "work_of_adhesion_J_per_m2": 1.21, "work_to_part_J_per_m2": 1.21, "work_to_part_before_sides_relax_J_per_m2": 1.68, "work_to_part_by_PET_MAD_J_per_m2": 1.34, "given_back_as_sides_relax_J_per_m2": {"film": 0.38, "ceramic": 0.09}, "contact_angle_degrees": 122, "metal_surface_energy_J_per_m2": 2.55, "ceramic_surface_energy_mean_of_both_faces_J_per_m2": 1.21, "first_layer_above_highest_ceramic_atom_angstrom": 2.21, "first_layer_to_nearest_ceramic_atom": {"Co–Li": {"least_angstrom": 2.49, "mean_angstrom": 2.58, "film_atoms": 11, "film_atoms_near_the_least": 10, "near_means_within_angstrom": 0.35}, "Co–O": {"least_angstrom": 2.07, "mean_angstrom": 2.8, "film_atoms": 11, "film_atoms_near_the_least": 4, "near_means_within_angstrom": 0.35}}, "in_the_top_angstrom_of_a_cell_of_the_bare_face": "2 Li and 1 O", "area_angstrom2": 58.9, "film_principal_strains": [0.0415, -0.0233], "angle_as_laid_between_film_shortest_in_plane_bond_and_face_shortest_repeat_degrees": 19.5, "k_mesh": [4, 3, 1], "electron_barrier_with_HSE06_edges_eV": 3.39, "ceramic_HSE06_gap_on_its_mesh_eV": 6.67, "barrier_range_over_the_middle_atoms_eV": 0.25, "barrier_definition": "The bulk's HSE06 conduction edge, lined up on the electrostatic potential at the slab's middle atoms, less the slab's r²SCAN+rVV10 Fermi level. The range is the span of those atoms' line-ups. That span is between single sites of a thin, relaxed slab, and isn't the mean's error. In 173 test designs the innermost atoms alone moved the mean by at most about 0.25 eV.", "bulk_HSE06_and_r2SCAN_edges_seconds_on_16_CPUs": 6, "structure_relaxed_by_PET_MAD": {"cell_angstrom": [[6.452, 0.0, 0.0], [0.0, 9.124, 0.0], [0.0, 0.0, 27.066]], "elements": ["Li", "Li", "Li", "Li", "Li", "Li", "Li", "Li", "O", "O", "O", "O", "Li", "Li", "Li", "Li", "O", "O", "O", "O", "Li", "Li", "Li", "Li", "Li", "Li", "Li", "Li", "Li", "Li", "Li", "Li", "O", "O", "O", "O", "Li", "Li", "Li", "Li", "Li", "Li", "Li", "Li", "O", "O", "O", "O", "Li", "Li", "Li", "Li", "Li", "Li", "Li", "Li", "O", "O", "O", "O", "Li", "Li", "Li", "Li", "O", "O", "O", "O", "Li", "Li", "Li", "Li", "Co", "Co", "Co", "Co", "Co", "Co", "Co", "Co", "Co", "Co", "Co", "Co", "Co", "Co", "Co", "Co", "Co", "Co", "Co", "Co", "Co", "Co", "Co", "Co", "Co", "Co", "Co", "Co", "Co", "Co", "Co", "Co", "Co", "Co", "Co", "Co", "Co", "Co", "Co", "Co", "Co", "Co", "Co", "Co"], "positions_angstrom": [[1.613, 1.026, 5.5], [1.613, 5.588, 5.5], [4.839, 1.026, 5.5], [4.839, 5.588, 5.5], [1.613, 3.53, 5.501], [1.613, 8.092, 5.501], [4.838, 3.53, 5.501], [4.838, 8.092, 5.501], [0.001, 9.121, 5.582], [0.001, 4.559, 5.582], [3.227, 9.121, 5.582], [3.227, 4.559, 5.582], [6.45, 3.417, 7.095], [6.45, 7.979, 7.095], [3.225, 3.417, 7.095], [3.225, 7.979, 7.095], [1.613, 2.279, 7.055], [1.613, 6.841, 7.055], [4.839, 2.279, 7.055], [4.839, 6.841, 7.055], [0.0, 1.14, 7.096], [0.0, 5.702, 7.096], [3.226, 1.14, 7.096], [3.226, 5.702, 7.096], [1.613, 1.14, 8.714], [1.613, 5.702, 8.714], [4.839, 1.14, 8.714], [4.839, 5.702, 8.714], [1.613, 3.421, 8.714], [1.613, 7.983, 8.714], [4.839, 3.421, 8.714], [4.839, 7.983, 8.714], [0.0, 0.0, 8.714], [0.0, 4.562, 8.714], [3.226, 0.0, 8.714], [3.226, 4.562, 8.714], [-0.002, 3.416, 10.309], [-0.003, 7.983, 10.316], [3.228, 3.424, 10.309], [3.227, 7.986, 10.32], [0.0, 1.137, 10.321], [-0.002, 5.699, 10.309], [3.226, 1.139, 10.318], [3.231, 5.707, 10.306], [1.616, 2.265, 10.346], [1.613, 6.854, 10.342], [4.838, 2.273, 10.351], [4.842, 6.848, 10.351], [1.62, 1.127, 11.956], [1.624, 5.681, 11.89], [4.838, 1.144, 11.948], [4.84, 5.66, 11.926], [1.61, 3.434, 11.9], [1.604, 7.993, 11.945], [4.84, 3.455, 11.927], [4.838, 7.978, 11.949], [-0.011, 0.001, 12.006], [0.018, 4.537, 11.93], [3.238, -0.007, 12.006], [3.215, 4.58, 11.931], [6.47, 3.349, 13.578], [6.448, 7.872, 13.579], [3.175, 3.48, 13.508], [3.199, 7.989, 13.608], [1.662, 2.307, 13.516], [1.576, 6.81, 13.505], [4.809, 2.429, 13.552], [4.876, 6.686, 13.552], [0.002, 1.131, 13.609], [0.066, 5.649, 13.484], [3.237, 1.243, 13.58], [3.207, 5.775, 13.563], [5.114, 5.932, 15.45], [2.859, 4.913, 15.826], [6.962, 4.28, 15.804], [5.76, 8.355, 15.863], [3.448, 7.531, 15.92], [7.678, 6.672, 15.494], [6.324, 10.72, 15.93], [4.0, 9.9, 15.858], [8.08, 9.1, 15.764], [4.578, 12.252, 15.475], [2.035, 11.554, 15.498], [6.079, 6.787, 17.56], [3.761, 6.041, 17.662], [7.87, 5.272, 17.644], [6.679, 9.361, 17.705], [4.33, 8.565, 17.726], [1.938, 7.695, 17.632], [7.293, 11.948, 17.64], [4.908, 11.089, 17.67], [2.523, 10.245, 17.617], [5.422, 4.398, 17.5], [3.152, 12.623, 17.565], [5.132, 5.796, 19.562], [2.786, 4.966, 19.562], [6.892, 4.137, 19.562], [5.719, 8.284, 19.562], [3.373, 7.455, 19.562], [7.478, 6.625, 19.562], [6.305, 10.772, 19.562], [3.959, 9.943, 19.562], [8.065, 9.114, 19.562], [4.546, 12.431, 19.562], [2.2, 11.602, 19.562], [6.11, 6.902, 21.566], [3.764, 6.072, 21.566], [7.869, 5.243, 21.566], [6.696, 9.39, 21.566], [4.35, 8.56, 21.566], [2.004, 7.731, 21.566], [7.283, 11.878, 21.566], [4.937, 11.049, 21.566], [2.591, 10.219, 21.566], [5.523, 4.413, 21.566], [3.177, 12.708, 21.566]]}, "structure_relaxed_by_DFT": {"cell_angstrom": [[6.452, 0.0, 0.0], [0.0, 9.124, 0.0], [0.0, 0.0, 27.066]], "elements": ["Li", "Li", "Li", "Li", "Li", "Li", "Li", "Li", "O", "O", "O", "O", "Li", "Li", "Li", "Li", "O", "O", "O", "O", "Li", "Li", "Li", "Li", "Li", "Li", "Li", "Li", "Li", "Li", "Li", "Li", "O", "O", "O", "O", "Li", "Li", "Li", "Li", "Li", "Li", "Li", "Li", "O", "O", "O", "O", "Li", "Li", "Li", "Li", "Li", "Li", "Li", "Li", "O", "O", "O", "O", "Li", "Li", "Li", "Li", "O", "O", "O", "O", "Li", "Li", "Li", "Li", "Co", "Co", "Co", "Co", "Co", "Co", "Co", "Co", "Co", "Co", "Co", "Co", "Co", "Co", "Co", "Co", "Co", "Co", "Co", "Co", "Co", "Co", "Co", "Co", "Co", "Co", "Co", "Co", "Co", "Co", "Co", "Co", "Co", "Co", "Co", "Co", "Co", "Co", "Co", "Co", "Co", "Co", "Co", "Co"], "positions_angstrom": [[1.613, 1.026, 5.5], [1.613, 5.588, 5.5], [4.839, 1.026, 5.5], [4.839, 5.588, 5.5], [1.613, 3.53, 5.501], [1.613, 8.092, 5.501], [4.838, 3.53, 5.501], [4.838, 8.092, 5.501], [0.001, 9.121, 5.582], [0.001, 4.559, 5.582], [3.227, 9.121, 5.582], [3.227, 4.559, 5.582], [6.45, 3.417, 7.095], [6.45, 7.979, 7.095], [3.225, 3.417, 7.095], [3.225, 7.979, 7.095], [1.613, 2.279, 7.055], [1.613, 6.841, 7.055], [4.839, 2.279, 7.055], [4.839, 6.841, 7.055], [0.0, 1.14, 7.096], [0.0, 5.702, 7.096], [3.226, 1.14, 7.096], [3.226, 5.702, 7.096], [1.613, 1.14, 8.714], [1.613, 5.702, 8.714], [4.839, 1.14, 8.714], [4.839, 5.702, 8.714], [1.613, 3.421, 8.714], [1.613, 7.983, 8.714], [4.839, 3.421, 8.714], [4.839, 7.983, 8.714], [0.0, 0.0, 8.714], [0.0, 4.562, 8.714], [3.226, 0.0, 8.714], [3.226, 4.562, 8.714], [0.005, 3.418, 10.307], [-0.006, 7.986, 10.323], [3.23, 3.422, 10.319], [3.228, 7.988, 10.322], [0.002, 1.14, 10.326], [-0.003, 5.705, 10.314], [3.233, 1.142, 10.326], [3.227, 5.708, 10.303], [1.616, 2.274, 10.325], [1.613, 6.854, 10.318], [4.843, 2.278, 10.328], [4.837, 6.849, 10.326], [1.626, 1.136, 11.943], [1.628, 5.689, 11.889], [4.854, 1.149, 11.954], [4.816, 5.678, 11.913], [1.604, 3.438, 11.908], [1.608, 7.999, 11.929], [4.871, 3.449, 11.917], [4.827, 7.984, 11.949], [-0.002, 0.007, 11.987], [0.013, 4.554, 11.925], [3.233, 0.003, 11.99], [3.22, 4.575, 11.926], [6.474, 3.372, 13.594], [6.434, 7.902, 13.534], [3.238, 3.431, 13.461], [3.202, 7.957, 13.584], [1.666, 2.313, 13.48], [1.566, 6.822, 13.454], [4.851, 2.367, 13.508], [4.839, 6.764, 13.498], [0.027, 1.173, 13.592], [0.013, 5.708, 13.442], [3.256, 1.235, 13.557], [3.201, 5.763, 13.569], [5.104, 5.92, 15.525], [2.861, 4.883, 15.962], [6.905, 4.31, 15.967], [5.758, 8.329, 15.923], [3.445, 7.496, 16.023], [7.678, 6.675, 15.49], [6.274, 10.786, 16.032], [3.921, 9.94, 15.966], [8.061, 9.116, 15.872], [4.57, 12.332, 15.592], [2.011, 11.607, 15.517], [6.053, 6.799, 17.644], [3.743, 6.034, 17.816], [7.833, 5.28, 17.846], [6.621, 9.354, 17.858], [4.302, 8.568, 17.882], [1.902, 7.686, 17.774], [7.24, 11.9, 17.813], [4.849, 11.07, 17.84], [2.485, 10.211, 17.771], [5.39, 4.358, 17.72], [3.084, 12.606, 17.747], [5.168, 5.796, 19.835], [2.822, 4.966, 19.835], [6.928, 4.137, 19.835], [5.755, 8.284, 19.835], [3.409, 7.454, 19.835], [7.514, 6.625, 19.835], [6.341, 10.772, 19.835], [3.995, 9.943, 19.835], [8.101, 9.113, 19.835], [4.582, 12.431, 19.835], [2.236, 11.602, 19.835], [6.146, 6.902, 21.838], [3.8, 6.072, 21.838], [7.905, 5.243, 21.838], [6.732, 9.39, 21.838], [4.386, 8.56, 21.838], [2.04, 7.731, 21.838], [7.319, 11.878, 21.838], [4.973, 11.049, 21.838], [2.627, 10.219, 21.838], [5.559, 4.413, 21.838], [3.213, 12.708, 21.838]]}, "run_times": ["search of a film's placings with PET-MAD (116 atoms): 130 s on 16 vCPUs (AMD EPYC).", "r²SCAN+rVV10 relaxation of a slab (116 atoms): 739 s on 60 vCPUs (Intel Xeon).", "r²SCAN+rVV10 relaxation of a slab, 4 runs (44 to 72 atoms): 32 to 978 s each on 16 vCPUs (AMD EPYC, Intel Xeon).", "r²SCAN+rVV10 levels of a slab (116 atoms): 105 s on 60 vCPUs (Intel Xeon)."]}